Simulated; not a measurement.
{"formula": "SrNi(CO3)2", "space_group": "R-3", "property": "orbital make-up of the electronic states", "method": {"name": "r²SCAN+U (U = 2.4 eV on Ni), with Löwdin's projections of the states", "program": "our DFT code", "known_error": "In our tests on eleven compounds of Cr to Ni, VASP's U, which acts on other orbitals than our DFT code's, gave the d states 1 to 9 points more of the valence edge, in one made the lowest empty state another band's, and moved the d states' centre up by up to 0.4 eV and the anion's p down by up to 0.6 in the five where those were compared, while another choice of orbitals often changes a share by 10 to 60% of itself."}, "notes": ["Our DFT code projects the states on free atoms' orbitals, made orthogonal by Löwdin's method, and our own script averages over energy, so counts and shares are approximate.", "A shell's centre is the mean energy of the middle 80% of its filled states, over all its element's atoms, and its marks are the means around their 10% and 90% points. Its count includes its share of the bonds, so a formally empty shell has one too.", "What a shell has below the lowest energy that is counted, as in the 2s bands of N, O and F, is left out, so its count can be short.", "Energies are from the valence-band top, and states are counted down to −12 eV. A shell may have gaps between its marks, so its centre is a mean and needn't be a level. Weight in a distant band can pull a mark far out, and the centre too.", "The U lowers the filled states of the shell that it acts on and raises the empty ones, so these figures depend on its size.", "The shares of the highest filled and the lowest empty state are means over any states that are degenerate with them. Those within 0.3 eV can differ, since a flatter band nearby can outweigh that state.", "The rest of the states lies in shells that aren't named, such as most elements' outer s, or in no orbital, as between the atoms. Most metals' empty p shells aren't projected on, so their neighbours' counts and shares take in part of that weight.", "The empty d shell of Sr is projected on for the shares, and not for the counts.", "The d shell of Sr is wide enough to take in part of the neighbours' states, so its weight in the filled states can be too high.", "The remaining notes are on the crystal's structure and ground state.", "In our tests on oxides of divalent Mn or Ni, the gap in r²SCAN with a U was mostly too narrow, by up to 1.8 eV.", "r²SCAN+U can choose the wrong magnetic order, or give one to a crystal that really has none."], "caution": "The crystal's structure or ground state is in some doubt; see the notes after the results.", "structure": {"cell": {"a": 4.88, "c": 16.553}, "sites": [["Sr", "3a", 0, 0, 0], ["Ni", "3b", 0, 0, 0.5], ["C", "6c", 0, 0, 0.2377], ["O", "18f", 0.0497, 0.2848, 0.2398]], "relaxed_in": "r²SCAN+U (U = 2.4 eV on Ni)", "starting_structure": "a calculated one from the Alexandria database"}, "values": {"filled_shells": {"Ni 3d": {"electrons_per_atom": 8.2, "centre_eV": -2.42, "lower_mark_eV": -5.0, "upper_mark_eV": -0.9}, "C 2p": {"electrons_per_atom": 1.4, "centre_eV": -6.3, "lower_mark_eV": -7.0, "upper_mark_eV": -4.8}, "O 2p": {"electrons_per_atom": 4.9, "centre_eV": -3.41, "lower_mark_eV": -7.5, "upper_mark_eV": -0.7}}, "shares_within_0.3_eV_of_the_valence_band_top_percent": {"O 2p": 82, "Ni 3d": 15, "Sr 4d": 1, "the rest": 2}, "shares_within_0.3_eV_of_the_conduction_band_bottom_percent": {"Ni 3d": 79, "O 2p": 10, "C 2p": 7, "Sr 4d": 1, "the rest": 4}, "shares_of_the_highest_filled_state_percent": {"O 2p": 82, "Ni 3d": 16, "the rest": 1}, "shares_of_the_lowest_empty_state_percent": {"Ni 3d": 77, "O 2p": 10, "C 2p": 9, "Sr 4d": 1, "the rest": 4}}, "ground_state": {"method": "r²SCAN+U", "program": "our DFT code", "energy_above_hull_meV_per_atom": 27, "magnetic_order": "antiferromagnetic", "kind_of_order_is_decided_in_this_method": false}, "notes_on_the_results": {"notes": ["The remaining notes are on the crystal's structure and ground state.", "The magnetic order is undecided, since the lowest states are too close to rank with confidence.", "The gap depends on the order: in r²SCAN+U and on the same k-points, another state, with a net moment of 2.0 μB per formula unit, has a gap that is 0.16 eV narrower."]}, "run_times": {"this_property": ["Our DFT code, r²SCAN+U single point with density of states, 2 runs (20 atoms, 90 k-points, 910-point k-mesh for the density of states, spin-polarised): 66 to 69 s each on 16 vCPUs (AMD EPYC).", "Of these, the runs added for the analysis of the shells (methods run: r²SCAN+U) used 18 vCPU-minutes.", "Of these, the runs added for the analysis of the band edges (methods run: r²SCAN+U) used 18 vCPU-minutes.", "A calculation may also rest on runs that weren't added for it."]}}